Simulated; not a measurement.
{"formula": "K2Sr(SO4)2", "space_group": "R-3m", "property": "refractive index and optical absorption", "method": {"name": "r²SCAN by independent particles, moved to HSE06's gap, without excitons, local fields, phonons or spin–orbit coupling", "program": "dft", "known_error": "In our tests on 54 crystals with direct gaps over 1.2 eV, it missed the refractive index measured below the gap by 3% on average, while Abbe numbers were about a quarter too high, and absorption near the edge was often only half the measured."}, "notes": ["The onsets share the error of HSE06's gap. In our tests on 19 crystals other than halides to which it gave over 6 eV, HSE06 missed the measured gap, mostly an edge of absorption, by 0.65 eV on average, and was usually too narrow.", "The remaining notes are on the crystal's structure and ground state.", "The gap in r²SCAN is typically 20 to 30% too narrow, by our tests."], "structure": {"cell": {"a": 5.453, "c": 20.852}, "sites": [["K", "6c", 0, 0, 0.2012], ["Sr", "3a", 0, 0, 0], ["S", "6c", 0, 0, 0.4018], ["O", "6c", 0, 0, 0.3309], ["O", "18h", 0.1483, 0.8517, 0.5744]], "relaxed_in": "r²SCAN", "starting_structure": "a calculated one, made by putting other elements into a structure from the Materials Project or the Crystallography Open Database and relaxing it with the learned potential PET-OMat"}, "values": {"refractive_index_at_long_wavelengths": 1.6, "electronic_permittivity": 2.57, "refractive_index_at_589_nm": 1.61, "birefringence_at_long_wavelengths": 0.001, "birefringence_at_589_nm": 0.001, "abbe_number": 86, "onset_of_direct_absorption_at_1_per_μm_eV": 8.53, "onset_above_band_gap_eV": 0.61, "onset_of_direct_absorption_at_10_per_μm_eV": 9.43, "direct_absorption_at_589_nm_per_μm": 0, "efficiency_of_an_ideal_solar_cell_0.5_μm_thick_by_direct_absorption_percent": 0.0}, "measured": ["Measured: refractive index 1.569 (kalistrontite, at 589 nm)."], "ground_state": {"method": "r²SCAN", "program": "dft", "energy_above_hull_meV_per_atom": 0, "magnetic_order": "none"}, "notes_on_the_results": {"notes": ["Every transition is moved up by 1.09 eV, which makes the least direct gap 7.92 eV, as in HSE06. That is also its band gap.", "The transition across r²SCAN's least direct gap, at Γ, is forbidden or nearly so: its Kane energy 2|p|²/m is under 0.01 eV. The first transition at that point whose mean Kane energy is 1 eV or more lies 1.10 eV higher.", "Direct absorption that is under 1 per μm, but can still matter in a thick piece, begins at the least direct gap of 7.92 eV.", "Some polarisation reaches 1 per μm at 8.40 eV, and at 9.35 eV all of them do, a spread of 0.94 eV. By axis, it is first reached at 8.40 eV across c and 9.35 eV along c.", "Up to 15 eV, the mean ε₂, smoothed by 0.1 eV, has peaks of 2.3 at 9.8 eV, 3.6 at 11.2 eV and 3.2 at 12.2 eV."]}, "run_times": {"this_property": ["HSE06 single point with band energies (13 atoms, 36 k-points, bands at 2 k-points): 15 s on 16 vCPUs (AMD EPYC).", "r²SCAN single point with independent-particle optics (13 atoms, 108 k-points, 94 bands, k·p interpolation between the k-points): 23 s on 4 vCPUs (AMD EPYC).", "r²SCAN single point with independent-particle optics (13 atoms, 108 k-points, 1 k-point for the optics, 35 empty bands): 7 s on 4 vCPUs (AMD EPYC).", "Together these used 6.0 vCPU-minutes."]}}